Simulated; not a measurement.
{"material": "ScNiGa₂ on 6H-SiC(0001)", "family": "contacts to silicon carbide", "design": {"semiconductor": "6H-SiC", "face": "(0001)", "contact": "ScNiGa2"}, "name": "ScNiGa₂ on 6H-SiC(0001)", "semiconductor": "6H-SiC", "semiconductor_face": "(0001)", "contact": "ScNiGa2", "contact_structure": "relaxed from COD 1522446", "contact_space_group": "Cmcm", "spin": "none, so any magnetic order is left out", "terminating_element": null, "segregated_element": null, "method": "Periodic cells of alternating semiconductor and contact, each with two interfaces and its own orientation of the contact, which takes the strain. The learned potential PET-MAD chose each cell's endings and arrangement. Our DFT code then relaxed all but the semiconductor's middle in r²SCAN (PAW, 480 eV). A barrier joins r²SCAN's Fermi level to the bulk's HSE06 band edges through the electrostatic potential in that middle, with spin–orbit coupling in the valence edge. It is the named face's, and the interface energy is the mean of that face's and the opposite one's. The interface energy is against the bulk semiconductor and the strained contact, whose strain energy is the learned potential's, at the chemical potentials given, which are in the middle of any range that is left free, and against the pure element for any added atoms. That with no reservoir has each cell at the potentials that favour it least, of those that the two crystals allow. A relaxation has settled once its forces are under 0.12 eV/Å and the next step promises under 0.03 eV, or once they are under 0.35 eV/Å and two steps have gained under 0.03 eV.", "check_against_measurements": {"summary": "This method failed its comparison with measurements on such contacts. Against 8 published barriers of cleanly laid or reacted contacts on bare 6H-SiC, it was 0.39 eV off (root mean square), and 0.18 eV too high on average. Seven more, on oxygen-covered 3C-SiC, were 0.71 eV too low. Over all 15, the difference between two contacts was 0.51 eV off, which is worse than the 0.41 eV of predicting none, and had the right sign in only 12 of 23 pairs that differ by 0.2 eV or more. Most compounds, and interface energies, are unchecked. The calculated gaps are 0.11 to 0.14 eV under the measured ones in Hara's thesis (Kyoto University). So these values are this method's, and aren't known to be a real contact's.", "properties": {}}, "notes": ["with one cell, the barrier is that of the arrangement found, and another search could give a different one", "on this polar face the barrier is rough, as the potential's slope in the semiconductor's middle is followed in a straight line to the face", "every interface is clean and at 0 K; the search lets the outer 3 to 4 Å of each crystal mix, which for a reactive metal can take up most or all of the contact, as that may be only 11 Å thick", "the search is short and can miss the lowest arrangement, and the barriers have no image lowering or band bending", "the k-mesh is shifted to leave out the zone's centre, so states at a band's very edge aren't sampled; a negative barrier means that the Fermi level lies in the band, and its size is rough", "VASP supplied the band edges' small steps from the k-mesh to the true extrema, and the spin–orbit shift", "the search could add or remove outer atoms, so the element that meets the contact needn't be the one that usually ends this face"], "electron_barrier_eV": 0.8, "hole_barrier_eV": 2.11, "hse06_band_gap_eV": 2.91, "interface_energy_J_per_m2": 1.71, "interface_energy_with_no_reservoir_J_per_m2": 2.65, "values_are": "means over the cells", "cells_without_a_result": 0, "barrier_standard_error_eV": 0.27, "barrier_standard_error_is": "from the 0.27 eV by which such a contact's cells usually scatter", "chemical_potentials_against_the_elements_eV": {"Si": -0.36, "C": -0.36, "Sc": -0.93, "Ni": -0.93, "Ga": -0.46}, "cells": [{"contact_face": "(110)", "contact_strains_percent": [3.3, -4.0], "area_angstrom2": 32.8, "formula": "C32Ga12Ni7Sc8Si35", "electron_barrier_eV": 0.8, "hole_barrier_eV": 2.11, "interface_energy_J_per_m2": 1.71, "rough_electron_barrier_at_the_opposite_face_eV": 2.09, "k_mesh": [6, 4, 1], "largest_force_eV_per_angstrom": 0.079, "relaxation_settled": true, "thickest_mixed_layer_angstrom": 0.0, "contact_atoms": 27, "contact_atoms_over_3.6_angstrom_from_the_semiconductors": 18, "structure_from_the_learned_potential": {"lattice_angstrom": [[0.0, 5.329, 0.0], [-6.153, 0.0, 0.0], [1.585, -1.68, 34.752]], "species": ["Ga", "Ga", "Ga", "Ga", "Sc", "Ni", "Sc", "Si", "Si", "Si", "C", "C", "C", "C", "Si", "Si", "Si", "Si", "C", "C", "C", "C", "Si", "Si", "Si", "Si", "C", "C", "C", "C", "Si", "Si", "Si", "Si", "C", "C", "C", "C", "Si", "Si", "Si", "Si", "C", "C", "C", "C", "Si", "Si", "Si", "Si", "C", "C", "C", "C", "Si", "Si", "Si", "Si", "C", "C", "C", "C", "Si", "Si", "Si", "Si", "C", "C", "C", "C", "Si", "Si", "Si", "Si", "Ni", "Sc", "Sc", "Ni", "Ga", "Ga", "Ga", "Ga", "Ni", "Sc", "Sc", "Ni", "Ga", "Ga", "Ga", "Ga", "Ni", "Sc", "Sc", "Ni"], "cartesian_positions_angstrom": [[-4.941, 2.954, -13.46], [-1.212, 2.961, -13.461], [-1.793, 0.534, -12.386], [-4.358, 0.53, -12.383], [-3.076, 3.236, -11.578], [-6.156, 4.477, -11.311], [-6.149, 1.827, -10.247], [-1.706, 4.678, -9.728], [-4.452, 4.676, -9.727], [-3.074, 1.42, -9.661], [-0.001, 1.785, -7.95], [-1.548, 4.447, -7.854], [-4.608, 4.447, -7.853], [-3.078, 1.757, -7.804], [-1.513, 2.651, -7.277], [-4.644, 2.651, -7.277], [-0.002, 0.041, -7.276], [-3.078, 5.319, -7.176], [-3.078, 5.321, -5.308], [-4.621, 2.665, -5.356], [-0.001, 0.004, -5.36], [-1.535, 2.666, -5.356], [-4.625, 4.436, -4.721], [-0.001, 1.778, -4.731], [-1.53, 4.436, -4.722], [-3.078, 1.784, -4.727], [-4.615, 4.441, -2.831], [0.0, 1.776, -2.831], [-1.538, 4.441, -2.831], [-3.077, 1.776, -2.831], [0.0, 3.553, -2.204], [-1.538, 0.888, -2.204], [-3.077, 3.553, -2.204], [-4.615, 0.888, -2.204], [0.0, 3.553, -0.317], [-1.538, 0.888, -0.317], [-3.077, 3.553, -0.317], [-4.615, 0.888, -0.317], [-3.077, 5.329, 0.314], [-4.615, 2.664, 0.314], [0.0, 0.0, 0.314], [-1.538, 2.664, 0.314], [-3.077, 5.329, 2.206], [-4.615, 2.664, 2.206], [0.0, 0.0, 2.206], [-1.538, 2.664, 2.206], [0.0, 3.553, 2.831], [-1.538, 0.888, 2.831], [-3.077, 3.553, 2.831], [-4.615, 0.888, 2.831], [-0.0, 3.553, 4.723], [-1.538, 0.884, 4.726], [-3.077, 3.553, 4.722], [-4.615, 0.896, 4.727], [-4.615, 4.447, 5.338], [-0.007, 1.779, 5.35], [-1.539, 4.433, 5.35], [-3.069, 1.778, 5.35], [-4.616, 4.451, 7.222], [-0.011, 1.782, 7.251], [-3.062, 1.78, 7.252], [-1.541, 4.428, 7.251], [-4.613, 2.674, 7.815], [-0.012, 5.325, 7.858], [-3.07, 5.325, 7.863], [-1.536, 2.673, 7.927], [-4.608, 2.681, 9.684], [-0.024, 5.316, 9.749], [-3.071, 5.318, 9.76], [-1.53, 2.674, 9.914], [-4.627, 4.445, 10.302], [-6.077, 1.745, 10.348], [-3.131, 1.752, 10.35], [-1.544, 4.522, 10.643], [-4.605, 2.768, 11.821], [-1.509, 2.071, 12.466], [-4.467, 0.365, 12.804], [-1.537, 4.767, 13.059], [-5.824, 3.351, 13.886], [-3.35, 3.297, 13.911], [-0.241, 0.792, 14.852], [-2.718, 0.8, 14.901], [-4.568, 4.683, 15.503], [-1.494, 3.569, 15.948], [-4.575, 2.159, 16.518], [-1.483, 1.073, 17.007], [-5.818, 4.928, 17.6], [-3.314, 4.931, 17.6], [-0.248, 2.487, 18.606], [-2.734, 2.482, 18.601], [-4.568, 1.008, 19.205], [-1.489, 5.239, 19.696], [-4.563, 3.814, 20.22], [-1.493, 2.764, 20.743]]}, "structure_relaxed_in_r2scan": {"lattice_angstrom": [[0.0, 5.329, 0.0], [-6.153, 0.0, 0.0], [1.585, -1.622, 34.785]], "species": ["Ga", "Ga", "Ga", "Ga", "Sc", "Ni", "Sc", "Si", "Si", "Si", "C", "C", "C", "C", "Si", "Si", "Si", "Si", "C", "C", "C", "C", "Si", "Si", "Si", "Si", "C", "C", "C", "C", "Si", "Si", "Si", "Si", "C", "C", "C", "C", "Si", "Si", "Si", "Si", "C", "C", "C", "C", "Si", "Si", "Si", "Si", "C", "C", "C", "C", "Si", "Si", "Si", "Si", "C", "C", "C", "C", "Si", "Si", "Si", "Si", "C", "C", "C", "C", "Si", "Si", "Si", "Si", "Ni", "Sc", "Sc", "Ni", "Ga", "Ga", "Ga", "Ga", "Ni", "Sc", "Sc", "Ni", "Ga", "Ga", "Ga", "Ga", "Ni", "Sc", "Sc", "Ni"], "cartesian_positions_angstrom": [[-4.947, 2.892, -13.45], [-1.21, 2.891, -13.453], [-1.791, 0.507, -12.413], [-4.365, 0.507, -12.417], [-3.078, 3.217, -11.587], [-6.153, 4.465, -11.311], [-6.154, 1.81, -10.253], [-1.715, 4.665, -9.731], [-4.438, 4.665, -9.73], [-3.078, 1.449, -9.634], [-0.0, 1.793, -7.948], [-1.551, 4.455, -7.858], [-4.602, 4.455, -7.858], [-3.077, 1.767, -7.795], [-1.512, 2.659, -7.272], [-4.641, 2.659, -7.272], [-0.0, 0.048, -7.279], [-3.077, 5.332, -7.169], [-3.077, 5.328, -5.306], [-4.62, 2.673, -5.354], [0.0, 0.01, -5.36], [-1.533, 2.673, -5.354], [-4.624, 4.44, -4.722], [-0.0, 1.782, -4.73], [-1.53, 4.44, -4.722], [-3.076, 1.79, -4.727], [-4.615, 4.441, -2.831], [0.0, 1.776, -2.831], [-1.538, 4.441, -2.831], [-3.077, 1.776, -2.831], [0.0, 3.553, -2.204], [-1.538, 0.888, -2.204], [-3.077, 3.553, -2.204], [-4.615, 0.888, -2.204], [0.0, 3.553, -0.317], [-1.538, 0.888, -0.317], [-3.077, 3.553, -0.317], [-4.615, 0.888, -0.317], [-3.077, 5.329, 0.314], [-4.615, 2.664, 0.314], [0.0, 0.0, 0.314], [-1.538, 2.664, 0.314], [-3.077, 5.329, 2.206], [-4.615, 2.664, 2.206], [0.0, 0.0, 2.206], [-1.538, 2.664, 2.206], [0.0, 3.553, 2.831], [-1.538, 0.888, 2.831], [-3.077, 3.553, 2.831], [-4.615, 0.888, 2.831], [0.0, 3.551, 4.723], [-1.537, 0.881, 4.728], [-3.075, 3.551, 4.723], [-4.614, 0.893, 4.728], [-4.614, 4.445, 5.336], [-0.006, 1.778, 5.349], [-1.537, 4.431, 5.352], [-3.068, 1.778, 5.348], [-4.612, 4.448, 7.219], [-0.009, 1.778, 7.249], [-3.061, 1.778, 7.248], [-1.536, 4.426, 7.255], [-4.611, 2.671, 7.813], [-0.004, 5.323, 7.864], [-3.067, 5.324, 7.864], [-1.534, 2.668, 7.933], [-4.605, 2.684, 9.679], [-0.007, 5.32, 9.752], [-3.057, 5.322, 9.753], [-1.528, 2.673, 9.914], [-4.61, 4.452, 10.305], [-6.074, 1.75, 10.349], [-3.132, 1.753, 10.351], [-1.532, 4.534, 10.649], [-4.606, 2.781, 11.811], [-1.509, 2.118, 12.436], [-4.532, 0.397, 12.796], [-1.534, 4.787, 13.052], [-5.833, 3.377, 13.884], [-3.349, 3.341, 13.9], [-0.261, 0.807, 14.843], [-2.727, 0.818, 14.876], [-4.576, 4.691, 15.499], [-1.501, 3.568, 15.974], [-4.58, 2.162, 16.522], [-1.49, 1.065, 16.999], [-5.814, 4.919, 17.611], [-3.33, 4.921, 17.606], [-0.255, 2.469, 18.62], [-2.734, 2.469, 18.62], [-4.569, 0.987, 19.239], [-1.496, 5.221, 19.685], [-4.572, 3.789, 20.238], [-1.493, 2.758, 20.776]]}}], "notes_on_the_results": {"notes": ["the search could add or remove atoms at the chemical potentials given, as if from a reservoir, and the interface energy includes what that gained; had the two crystals been their only source, with pure elements left over, the same cells would give 2.65 J/m², or less if those elements reacted in turn"]}, "run_times": ["structure search with the learned potential PET-MAD (94 atoms): 440 s on 16 vCPUs (AMD EPYC).", "r²SCAN relaxation in our DFT code (94 atoms): 50 s on 16 vCPUs (Intel Xeon).", "r²SCAN single point in our DFT code (94 atoms): 307 s on 16 vCPUs (Intel Xeon)."]}